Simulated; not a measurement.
{"formula": "NaTcCl5", "space_group": "C2/c", "property": "electric field gradients and quadrupole couplings", "method": {"name": "r²SCAN+rVV10", "program": "dft", "known_error": "In our tests on 74 crystals, none a known magnet or with a U, 83 quadrupole couplings lay typically 10% from the measured ones, but small ones can be far off, and in four salts with nearly degenerate d orbitals Fe's Mössbauer splittings were mostly 1.6 to 3 times too large."}, "notes": ["The gradients are for atoms at rest. Vzz is the tensor's principal value of largest size. A coupling is the size of eQVzz/h, for the isotope's tabulated quadrupole moment Q (Stone, IAEA, INDC(NDS)-0833, 2021). A site's number counts its element's sites in the structure's order.", "The gradients are those of the magnetic state, whose order, uneven filling of the orbitals or slight distortion can give a site a gradient or an asymmetry that the structure's symmetry forbids. Where it makes a site's atoms differ, the largest is given. An NQR line leaves out the hyperfine field of that order, which would split it.", "The remaining notes are on the crystal's structure and ground state.", "Without a U, the gap in r²SCAN+rVV10 of a compound with moments on an open d shell can be several times too narrow.", "r²SCAN+rVV10 can choose the wrong magnetic order, or give one to a crystal that really has none."], "caution": "Some of these results are doubtful; see the notes after them.", "values": {"sites": {"Na": {"Vzz_1e21_V_per_m2": -0.9, "asymmetry": 0.53, "isotope": "23Na", "quadrupole_coupling_size_MHz": 2.25, "highest_NQR_line_MHz": 1.18}, "Tc": {"Vzz_1e21_V_per_m2": 11.8, "asymmetry": 0.35, "isotope": "99Tc", "quadrupole_coupling_size_MHz": 36.8, "highest_NQR_line_MHz": 6.07}, "Cl1": {"Vzz_1e21_V_per_m2": 17.0, "asymmetry": 0.85, "Vzz_axis": "along c", "isotope": "35Cl", "quadrupole_coupling_size_MHz": 33.6, "highest_NQR_line_MHz": 18.7}, "Cl2": {"Vzz_1e21_V_per_m2": 13.7, "asymmetry": 0.25, "Vzz_axis": "towards a neighbouring Tc", "isotope": "35Cl", "quadrupole_coupling_size_MHz": 27.1, "highest_NQR_line_MHz": 13.7}, "Cl3": {"Vzz_1e21_V_per_m2": 14.7, "asymmetry": 0.19, "Vzz_axis": "towards a neighbouring Tc", "isotope": "35Cl", "quadrupole_coupling_size_MHz": 29.0, "highest_NQR_line_MHz": 14.6}}}, "structure": {"cell": {"a": 7.421, "b": 10.889, "c": 8.646, "beta": 106.81}, "sites": [["Na", "4e", 0, 0.4007, 0.25], ["Tc", "4a", 0, 0, 0], ["Cl", "4e", 0, 0.0991, 0.25], ["Cl", "8f", 0.1326, 0.1809, 0.6245], ["Cl", "8f", 0.197, 0.4206, 0.9673]], "relaxed_in": "r²SCAN+rVV10", "starting_structure": "a calculated one from the Alexandria database"}, "ground_state": {"method": "r²SCAN+rVV10", "program": "dft", "energy_above_hull_meV_per_atom": 48, "magnetic_order": "antiferromagnetic"}, "notes_on_the_results": {"notes": ["By Löwdin's projections, Cl1's p orbital along the axis of Vzz holds 1.59 electrons, and the two across it 1.86 each on average; Cl2's p orbital along the axis of Vzz holds 1.64 electrons, and the two across it 1.88 each on average; Cl3's p orbital along the axis of Vzz holds 1.65 electrons, and the two across it 1.91 each on average. These counts move charge from anions to cations, so they compare only between sites with like neighbours, and to about 0.03 electron. In our tests such counts followed large changes of a gradient, but not always those of about 10%.", "Where the asymmetry is near 1, Vzz's sign and axis say little.", "The remaining notes are on the crystal's structure and ground state.", "The crystal's relaxation moved far from the starting structure.", "The crystal's strongest bonds, judged by their lengths, formed layers before its relaxation, and now form a three-dimensional network."]}, "run_times": {"this_property": ["r²SCAN+rVV10 single point with electric field gradients (28 atoms, 60 k-points, spin-polarised): 37 s on 16 vCPUs (Intel Xeon).", "r²SCAN+rVV10 single point (28 atoms, 60 k-points, spin-polarised): 46 s on 16 vCPUs (Intel Xeon).", "Together these used 22 vCPU-minutes."]}}